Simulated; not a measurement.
{"formula": "ZnMnS2", "space_group": "P3m1", "property": "altermagnetism and spin splitting", "method": {"name": "r²SCAN", "program": "dft", "known_error": "Its classing of a given order agreed with a second analysis for all 137 antiferromagnets in our tests, so it is as sure as the calculated order and structure."}, "notes": ["These values belong to the calculated collinear order, which may well not be the real one, and another order would have others.", "The remaining notes are on the crystal's structure and ground state.", "r²SCAN can choose the wrong magnetic order, or give one to a crystal that really has none."], "caution": "The crystal's structure or ground state is in some doubt; see the notes after the results.", "values": {"is_altermagnet": false, "largest_spin_moment_within_a_sphere_μB": 4.11}, "structure": {"cell": {"a": 3.851, "c": 6.393}, "sites": [["Zn", "1a", 0, 0, 0], ["Mn", "1b", "1/3", "2/3", 0.4988], ["S", "1a", 0, 0, 0.6338], ["S", "1b", "1/3", "2/3", 0.1204]], "relaxed_in": "r²SCAN", "starting_structure": "a calculated one from the Materials Project"}, "ground_state": {"method": "r²SCAN", "program": "dft", "energy_above_hull_meV_per_atom": 17, "magnetic_order": "antiferromagnetic"}, "notes_on_the_results": {"notes": ["In the calculated order, spins are opposed in 2/3 of the Mn–Mn pairs at 3.85 Å. The real crystal's pattern can be another.", "It isn't an altermagnet, since a translation takes one spin's atoms to the other's, which makes the two spins' bands the same at every k-point. None of the orders that were searched is one.", "The remaining notes are on the crystal's structure and ground state.", "A non-collinear magnetic order, of which none was calculated, is likely to be lower.", "In its magnetic order, a distortion strains the crystal by up to 0.2% and shifts atoms by up to 0.02 Å, which is averaged out in the structure that is given.", "Without a U, the gap in r²SCAN of a compound with moments on an open d shell can be several times too narrow."]}}